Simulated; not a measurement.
{"formula": "GdVO4", "space_group": "I4_1/a", "property": "effective masses", "method": {"name": "r²SCAN without spin–orbit coupling or phonons, as the bare bands' conductivity masses, averaged over each edge's carriers at 300 K", "program": "The DFT code and BoltzTraP2 26.3.1"}, "notes": ["A carrier's mass is the harmonic mean over directions.", "The distance to the next band is the least at one k-point, among the states within 0.1 eV of the edge.", "Spin–orbit coupling on its heavy atoms can change the masses markedly.", "The moments are held in their order, which a real crystal may have lost at 300 K. Another order, even of nearly the same energy, can halve or double a heavy mass.", "The remaining notes are on the crystal's structure and ground state.", "In a wide-gap oxide of Ti, V, Nb, Ta, Mo or W, the gap in r²SCAN is typically 0 to 15% below the measured edge of absorption, by our tests.", "r²SCAN can choose the wrong magnetic order, or give one to a crystal that really has none."], "caution": "Some of these results are doubtful; see the notes after them.", "values": {"electron_mass_mₑ": 3.8, "electron_masses_by_direction_mₑ": {"in the ab plane": 2.7, "along c": 28}, "electron_density_of_states_mass_mₑ": 5.5, "effective_density_of_conduction_states_at_300_K_per_cm3": 3.3e+20, "conduction_bottom_at": "Γ", "distance_to_the_next_conduction_band_of_its_spin_eV": 0.03, "hole_mass_mₑ": 3.2, "hole_masses_by_direction_mₑ": {"in the ab plane": 2.5, "along c": 7.9}, "hole_density_of_states_mass_mₑ": 6.3, "effective_density_of_valence_states_at_300_K_per_cm3": 3.9e+20, "valence_top_at": "Γ", "distance_to_the_next_valence_band_of_its_spin_eV": 0.0}, "structure": {"origin_choice": 2, "cell": {"a": 5.071, "c": 11.372}, "sites": [["Gd", "4a", 0, 0.25, 0.125], ["V", "4b", 0, 0.25, 0.625], ["O", "16f", 0.1408, 0.0016, 0.2952]], "relaxed_in": "r²SCAN", "starting_structure": "a guess, made by putting other elements into a known structure and scaling its cell"}, "ground_state": {"method": "r²SCAN", "program": "dft", "energy_above_hull_meV_per_atom": 22, "magnetic_order": "antiferromagnetic"}, "notes_on_the_results": {"notes": ["Two bands of one spin meet at the valence top.", "The remaining notes are on the crystal's structure and ground state.", "The crystal's relaxation began in space group C2/c with 12 atoms in the primitive cell, and ended within 0.03 Å of the higher symmetry of space group I4_1/a.", "The crystal lies 22 meV per atom above another structure of this formula, a measured one (COD 1527824) in space group I4_1/amd."], "on_the_method": {"known_error": "We have no test on magnets or on bands as narrow as its electrons' and holes', whose masses depend strongly on the functional, and whose real carriers often hop as small polarons."}}, "run_times": {"this_property": ["r²SCAN single point with band energies, 5 runs (12 atoms, 256 k-points, spin-polarised): from 44 s (bands at 67 k-points) to 1.7 min (bands at 320 k-points) on 16 vCPUs (AMD EPYC), summing to 5.2 min.", "BoltzTraP2, band interpolation and Boltzmann transport (12 atoms, 16 bands, 584 irreducible k-points): 12 s on 4 vCPUs (AMD EPYC).", "Together these used 85 vCPU-minutes."]}}